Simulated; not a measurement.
{"formula": "C15H17N3O5", "space_group": "P2_1", "property": "refractive index and optical absorption", "method": {"name": "r²SCAN+rVV10 by independent particles, moved to HSE06's gap, without excitons, local fields, phonons or spin–orbit coupling", "program": "dft", "known_error": "In our tests on three crystals of molecules or rare-gas atoms the refractive index was 6 to 9% too high, partly because their relaxed cells are denser than the measured ones."}, "notes": ["Local fields, which are strong in a molecule or a molecular ion, would lower the index most along its bonds, and can halve the birefringence, though they hardly changed a carbonate's.", "The onsets rest on HSE06's gap, which is too narrow in such crystals, and leave out excitons, which lower a real edge and so take back much of that error, or reverse it. In our two tests, that gap lay 0.3 and 0.4 eV above the measured edge of absorption.", "The remaining notes are on the crystal's structure and ground state.", "In a crystal of molecules, the gap in r²SCAN+rVV10 was typically 35 to 45% narrower than by G₀W₀ in our tests."], "caution": "The crystal's structure or ground state is in some doubt; see the notes after the results.", "values": {"refractive_index_at_long_wavelengths": 1.67, "electronic_permittivity": 2.79, "refractive_index_at_589_nm": 1.7, "refractive_index_at_589_nm_by_polarisation": {"at 43° from c": 1.57, "along b": 1.67, "at 25° from a": 1.84}, "birefringence_at_long_wavelengths": 0.252, "birefringence_at_589_nm": 0.275, "abbe_number": 37, "onset_of_direct_absorption_at_1_per_μm_eV": 5.45, "onset_above_band_gap_eV": 0.07, "onset_of_direct_absorption_at_10_per_μm_eV": 5.75, "direct_absorption_at_589_nm_per_μm": 0, "efficiency_of_an_ideal_solar_cell_0.5_μm_thick_by_direct_absorption_percent": 0.0}, "structure": {"cell": {"a": 8.506, "b": 8.989, "c": 9.906, "beta": 107.92}, "sites": [["C", "2a", -0.0076, 0.0513, 0.2347], ["C", "2a", 0.0301, 0.9441, 0.1478], ["C", "2a", 0.0849, 0.1812, 0.2676], ["C", "2a", 0.1587, 0.9685, 0.0919], ["C", "2a", 0.2139, 0.2059, 0.2115], ["C", "2a", 0.25, 0.0999, 0.1228], ["C", "2a", 0.2624, 0.1344, 0.6623], ["C", "2a", 0.2817, 0.9039, 0.5215], ["C", "2a", 0.3, 0.9669, 0.6678], ["C", "2a", 0.3401, 0.5, 0.5784], ["C", "2a", 0.3556, 0.7522, 0.5237], ["C", "2a", 0.3686, 0.1873, 0.8083], ["C", "2a", 0.3723, 0.1347, 0.0463], ["C", "2a", 0.3963, 0.558, 0.0114], ["C", "2a", 0.4781, 0.5907, 0.167], ["H", "2a", 0.0425, 0.3429, 0.8783], ["H", "2a", 0.1093, 0.5342, 0.7228], ["H", "2a", 0.0564, 0.2631, 0.3371], ["H", "2a", 0.1498, 0.897, 0.463], ["H", "2a", 0.186, 0.8877, 1.0208], ["H", "2a", 0.2207, 0.9065, 0.7186], ["H", "2a", 0.2856, 0.3077, 0.2352], ["H", "2a", 0.2465, 0.4299, 0.6001], ["H", "2a", 0.31, 0.4655, -0.0015], ["H", "2a", 0.3078, 0.1852, 0.5818], ["H", "2a", 0.3506, 0.4759, 0.4739], ["H", "2a", 0.3268, 0.6566, 0.9599], ["H", "2a", 0.3406, 0.978, 0.4646], ["H", "2a", 0.3895, 0.6458, 0.2107], ["H", "2a", 0.399, 0.3057, 0.814], ["H", "2a", 0.4408, 0.2379, 0.0857], ["H", "2a", 0.4593, 0.4839, 0.6589], ["O", "2a", 0.2762, 0.1524, 0.9021], ["O", "2a", 0.2837, 0.6505, 0.5839], ["O", "2a", 0.4651, 0.7225, 0.4736], ["O", "2a", 0.4677, 0.9548, 0.7553], ["O", "2a", 0.5138, 0.5177, 0.9414], ["N", "2a", -0.0022, 0.6167, 0.3105], ["N", "2a", 0.0877, 0.1746, 0.6242], ["N", "2a", 0.0947, 0.5739, 0.263]], "relaxed_in": "r²SCAN+rVV10", "starting_structure": "a measured one from the Crystallography Open Database"}, "ground_state": {"method": "r²SCAN+rVV10", "program": "dft", "energy_above_hull_meV_per_atom": 295, "magnetic_order": "none"}, "notes_on_the_results": {"notes": ["Every transition is moved up by 1.06 eV, which makes the least direct gap 5.38 eV, as in HSE06. That is also its band gap, to within 0.02 eV.", "The transition across r²SCAN+rVV10's least direct gap, at Γ, is weak: its Kane energy 2|p|²/m is 0.05 eV, as a mean over polarisations. The first transition at that point whose mean Kane energy is 1 eV or more lies 0.83 eV higher.", "Some polarisation reaches 1 per μm at 5.41 eV, and at 5.52 eV all of them do, a spread of 0.11 eV. The first polarisation lies at 6° from a and the last at 30° from c, 84° apart.", "Up to 12 eV, the mean ε₂, smoothed by 0.1 eV, has peaks of 5.2 at 6.3 eV, 4.0 at 6.8 eV, 0.95 at 8.0 eV and 1.3 at 9.5 eV.", "The remaining notes are on the crystal's structure and ground state.", "The crystal's relaxation moved far from the starting structure.", "Its volume ends 9% smaller and its cell's c ends 10% shorter than in the measured structure from which it began. The calculation leaves out thermal and zero-point expansion."]}, "run_times": {"this_property": ["HSE06 single point with band energies (80 atoms, 12 k-points, bands at 6 k-points): 81 s on 32 vCPUs (Intel Xeon).", "r²SCAN+rVV10 single point with independent-particle optics (80 atoms, 24 k-points, 304 bands, k·p interpolation between the k-points): 71 s on 16 vCPUs (Intel Xeon).", "r²SCAN+rVV10 single point with independent-particle optics (80 atoms, 24 k-points, 1 k-point for the optics, 117 empty bands): 95 s on 16 vCPUs (Intel Xeon).", "Together these used 87 vCPU-minutes."]}}